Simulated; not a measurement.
{"film": "Ti5Si3", "face": "Ti₅Si₃(0001)", "precursor": "Ti(CH3CH(CH3)O)4", "co_reactants": ["SiCl4", "H2"], "about": "A calculated cycle of thermal atomic layer deposition (ALD), in growth on one face of the film itself, so it says nothing of nucleation on another material. Its values are calculated, and use a measurement only where they say so. The precursor and the process may never have been tried, and volatility wasn't calculated. * marks an adsorbed species, (g) a gas and (s) a solid. Formulas show which atoms are joined, and no multiple bonds.", "caveat": "In rev-vdW-DF2's tests of this slab with Cl, CO and an adatom, a finer k-mesh than the energies' moved an energy of adsorption by up to 0.005 eV (0.2%), and more held layers by 0.08 eV (3.8%), where the percentages are of those energies' mean size. The moments lie in the slab's held underside, and the calculated crystal has none. They vary by a few μB a cell with the method and the k-mesh, at little cost in energy. r²SCAN+rVV10 would make the clean slab a stronger magnet, and 10 meV an atom lower than without spin, but that state isn't used.", "series": ["Thermal ALD on Ti₅Si₃(0001) with SiCl4 and then H2, in which the metal's precursor changes", "Thermal ALD on Ti₅Si₃(0001) from Ti(CH3CH(CH3)O)4, in which the co-reactant changes", "Thermal ALD from Ti(CH3CH(CH3)O)4 and SiCl4 and then H2, in which the film or its face changes"], "conditions": "Ti(CH3CH(CH3)O)4 at 10 Pa for 2 s, then SiCl4 at 100 Pa for 10 s, then H2 at 100 Pa for 10 s, each followed by 5 s in vacuum.", "method": {"slab": "The slab was cut from the crystal at rev-vdW-DF2's lattice (a = 7.444, c = 5.105 Å), and is 7.7 Å thick, with its lowest 53% of atoms held and Si and Ti outermost. In rev-vdW-DF2 it had the lowest surface energy of 13 endings of 3 low-index faces that aren't polar, each in its smallest cell, at chemical potentials midway between those of the film's equilibria with its two neighbouring solids. It's a magnet in rev-vdW-DF2, with up to 0.3 μB on an atom, and the learned potentials that proposed its structures take no spin.", "dft": "Plane-wave PAW DFT in our DFT code. Each adsorbed fragment and each step was calculated alone on a slab about 11 to 14 Å wide. Learned potentials proposed poses and paths, and rev-vdW-DF2 gave the structures and the adsorbates' harmonic vibrations. r²SCAN+rVV10, optB88-vdW and RPBE are single points on those. optB88-vdW is close kin to rev-vdW-DF2, so their agreement shows little. RPBE has no dispersion, and can leave a molecule unbound on those structures, which acts as a false barrier to its landing, so its kinetics means little for bulky precursors. r²SCAN+rVV10 would make this slab a magnet, so for states with a moment it ran without spin, and rev-vdW-DF2's change with spin was added. ", "network": "The steps were listed by rule: the loss of each ligand, the scissions of small fragments, chosen transfers of H and of ligands, and the ways to volatile products. A step outside that list may be faster. A metal complex or silane that any of our cycles doses is taken only in the pose in which it lands, even where a step makes it on the face. Some have a form that is lower by 0.2 to about 2 eV, so such a step can be far too slow. A larger ligand breaks down only by the one or two routes that a rough search with the learned potential PET-MAD found easiest, and takes H in one order. That choice matters: for one Ru precursor, adding other cycles' carbon fragments cut the growth 7 to 600 times, and the precursor's own deposition thousands of times.", "rates": "Harmonic transition-state theory, on the adsorbates' own modes less a saddle's lowest, with those under 50 cm⁻¹ raised to that, and ideal gases with their full entropy. There's no tunnelling, and equivalent paths count once. Diffusion and a molecule's landing in its adsorbed state are assumed to have no barrier. An atom joins or leaves a solid, with no barrier, as a bare adatom. On a flat face a lone one usually lies well above the solid, so the last ligand may leave more easily at a real step or island. A metal atom can also do so with one of the face's O, as at a kink, and in a further run with one halogen. Either can give etching, which may or may not be real. Where DFT's layers of a compound film's own elements, or of Al or Zn, gather into islands, atoms also pass straight between those and the solids, which can speed etching as well as growth, though a step's values are a lone adatom's. Other atoms first have to leave theirs.", "simulation": "Our own mean-field rate equations, with 15 sites a nm² and nothing fitted to measurements, ran from the clean face for up to 100 cycles. Residues can go on building up for thousands, so even a growth that isn't marked as still changing may later fall, or stop. By-products never return, one with a metal, Si or B but no C or H leaves no faster than its vapour pressure in that functional allows (where it isn't also a reactant, and the calculated solids and 100 Pa of O2 can make it up; RPBE's is often many powers of ten above the others', and can give false etching), and the face keeps its structure. In a cycle, residues stay on top and block the face, and a solid that their chemical potentials favour is only noted. The precursor was also run by itself, on the steps that all its cycles on this face share, and once more with its metal's carbides, nitrides, oxides and phosphides free to grow and one atomic layer of the film within reach. Any carbon of its own can also become graphite, with no barrier, in a third such run, and in no other. In those three its own O, and its N except on a nitride, are crowded as its other fragments are. No other solid has a surface of its own, so the model can miss the growth of an oxide that ends a real window. The cycles ended sooner only where they repeated exactly, or were very slow to integrate. Any others are marked as still changing if their deposit varied by over 5% plus 0.005 atoms a nm² in the last 30, unless they swing. A swing's mean can depend on the time steps. The metal and each calculated compound of the film's two elements can grow, with no barrier to nucleation or to mixing, though a bare metal atom reaches a compound only through its pure solid, and one atomic layer of the earlier film can react in each cycle, or in the whole of a reactant's run by itself. Many windows rest on that depth. Si or B that nothing takes up stays adsorbed, so its dose limits itself by assumption. Bare foreign adatoms that are under 1e-20 a site name no solid, unless the face also holds islands of them, or bare carbon chains.", "crowding": "A fragment's binding weakens as in DFT's layers of it, or of one with the same two or more atoms other than H, and steeply beyond the densest, which a small cell can make too sharp for a large ligand. Any other, and NH3, is raised by the layer's spreading pressure times its van der Waals footprint, and if it's volatile by at most its binding. Any attraction in DFT's layers is left out, unless single atoms gather into islands. A gas with a calculated vapour pressure counts as volatile above 1e-4 Pa, a sharp switch that can itself start or stop the growth. Only this cycle's own layers lend their curves, so another cycle on this face may crowd the same fragment differently. A molecule that may lie on top of the layer takes almost no room, so one that evaporates slowly can pile up past a layer. A metal complex's saddle is raised as its reactants are, and any other by the mean of its two sides. There are no hydrogen bonds between unlike species, so NH3 and H2O are hindered too much. In 5678 of our rev-vdW-DF2 calculations of a fragment or a saddle in a layer of another, made after this rule was chosen, the mean rise was 0.52 eV, and 0.80 eV by this rule, whose mean error was 0.50 eV (77% of the rises' mean size). 40% of those layers were of O, CO, Cl or F, and 75% on pure metals. A full layer can jam, since a step's products need their whole size in it, which can give a false lack of growth. Growth can be very sensitive to those sizes: making one residue 7% smaller cut one cycle's a hundredfold, and giving fragments that differ only in H their own sizes, in place of one, moved some onsets by over 200 K, in several functionals alike. The model also assumes that H crowds only H, that bare metal atoms crowd only each other, that a co-reactant's own O, N, halogen, Si, B, Al or Zn species crowd only each other (but for O beside a halide or oxide precursor), and that all the rest crowd each other. In DFT's layers those groups do crowd each other. The assumption stands in for a real layer's defects and for reactions on top of it, so the groups' amounts can add up to more than a real face holds. One further run has a single group. Where a layer was calculated in two cells, and its lone fragment binds more strongly in the wider one than in the narrower, that gain is left out, as is any smaller repulsion."}, "checks_against_measurements": ["This model missed our pass mark against published processes (70% of each outcome right, and temperatures within 50 K, better than guessing their median and 75% in order). So did an earlier version, whose cases guided its changes. It ran at its own doses, on flat faces, and is fitted to no case, but wasn't built blind to any. Growth counted, self-limited or not, at any temperature that the paper tried, unless one foreign solid stayed favoured. The figures are rev-vdW-DF2's. Its new cases are too few for a pass. Of 6 processes that grew the metal, it grew it in 3, but all of those are just old cases with one more dose. In 6 that grew an oxide or a nitride, it grew no metal, but nothing else either. For 7 precursors, its temperatures of decomposition were a mean 219 K from the published ones (42% of the absolute temperature; +162 K with its sign), or 120 K (23%; +40 K) if their carbon can become graphite, against 85 K for guessing their median. Many of the published ones are only upper bounds, and one is disputed. On the old cases, which are no test of the changes, it grew the metal in 19 of the 24 that did (RPBE in 4, and rev-vdW-DF2 in 2 if every adsorbate crowds every other), and wrongly in 3 of the 11 that didn't. It was off by 78 K (16%; +58 K) in 18 lowest reported temperatures of growth, against 47 K for guessing, and by 267 K (50%; +255 K) in 8 of decomposition, or 126 K (24%; +37 K) with graphite, against 86 K. Temperatures outside 50 to 650 °C count as those ends, and without graphite 9 of the 15 precursors didn't decompose below 650 °C. Most of the processes that grew the metal burn the ligands of Ru, Rh or Ir, and none confirms the model's growth from a chloride, or of a silicide or an aluminide.", "The model also missed our pass mark on published processes for Co, Cu, Ni, Pt, W and four nitrides, with no silicide or aluminide among them. They were listed beforehand, but the model was then changed after runs on closely related cycles, and a few weren't calculated. In rev-vdW-DF2 it grew the metal in 13 of 15 that did (7 if every adsorbate crowds every other, and 4 in RPBE), though two of those were only a Cu precursor's own decomposition. The count stayed at 13 until more of nitrogen's steps were added, which made it 14, but that came after these results had been seen, so the gain is no test. It grew the metal in just 2 of 12 more that had been set aside as poorer tests. It grew a conducting nitride in 2 of 10 that did, and only from 450 °C. Of 28 that gave an oxide, another nitride or nothing, it wrongly grew the conductor in 11 (4 with that crowding), and nothing in 14. With O₂ or O₃ as the only co-reactant, all 12 processes of Co, Cu, Ni and W really gave oxides, but it gave the metal in 7. It was off by a mean 122 K (23% of the absolute temperature; +89 K with its sign) in 11 lowest reported temperatures of growth, most of all on the nitrides, against 79 K for guessing their median. In 11 temperatures of decomposition, many only bounds and none on Cu or Ni, it was off by 264 K (51%; +264 K), or 135 K (26%; +84 K) with graphite, against 66 K. Those figures count as 650 °C the 2 that didn't grow below that, and the 7 that didn't decompose (1 with graphite).", "Against the tabulated enthalpies of 26 whole reactions of 12 precursors (halides, carbonyls and RuO₄), for each molecule of precursor, the mean absolute error was 1.57 eV (47% of the mean size) in rev-vdW-DF2, 1.59 (47%) in r²SCAN+rVV10, 1.94 (57%) in optB88-vdW and 1.76 (52%) in RPBE. Every one was too far uphill in every method, so the methods' spread doesn't show this error. VASP repeated three of them in all but RPBE, and was a further 0.05 to 0.36 eV uphill (2% to 13% of the error). In rev-vdW-DF2, 93 differences between them of over 0.3 eV (5.1 on average) were 15% off, and 95% had the right sign. So rev-vdW-DF2 missed our pass mark (0.5 eV and 15%). For 3 that burn two precursors' ligands, the mean absolute error was 5.53 eV (8.9% of the mean size) in rev-vdW-DF2, 4.46 (7.1%) in r²SCAN+rVV10, 5.67 (9.1%) in optB88-vdW and 4.88 (7.8%) in RPBE. So rev-vdW-DF2 missed our pass mark (the same).", "Against 15 barriers of small molecules on Ru, Rh, Ir and NiAl, derived from measurements (three are those of functionals that match molecular beams, one of them RPBE), the mean absolute error was 0.41 eV (46% of the mean size) in rev-vdW-DF2, 0.50 (55%) in r²SCAN+rVV10, 0.35 (39%) in optB88-vdW and 0.16 (18%) in RPBE. On average rev-vdW-DF2 put the 7 from the gas 0.56 eV (77%) too low, the 5 splittings on the surface 0.29 eV (31%) too low and the 3 recombinations 0.28 eV (22%) too high. In rev-vdW-DF2, 29 differences between them of over 0.2 eV (0.87 on average) were 58% off, and 86% had the right sign. So rev-vdW-DF2 missed our pass mark (0.2 eV and 25%, with differences under 50% off and 85% right in sign). RPBE met it. Trends between faces are barely tested. No measured case had a halogen, a precursor or a large ligand, or was on Mo or a silicide.", "Against 9 binding energies of H, O and small molecules on Ru, Rh and Ir, derived from measurements, the mean absolute error was 0.33 eV (29% of the mean size) in rev-vdW-DF2, 0.49 (43%) in r²SCAN+rVV10, 0.33 (29%) in optB88-vdW and 0.29 (25%) in RPBE. In rev-vdW-DF2, all of them were too strong. RPBE's error is mostly that of NH₃ and two alkanes, which it binds too weakly or not at all. In rev-vdW-DF2, 7 differences between them of over 0.2 eV (0.61 on average) were 25% off, and 100% had the right sign. So rev-vdW-DF2 missed our pass mark (0.2 eV and 25%, with differences under 50% off and 85% right in sign). Trends between faces are barely tested. No measured case had a halogen, a precursor or a large ligand, or was on Mo or a compound."], "this_network": {"fragments": 85, "steps": {"with a saddle": 117, "with no saddle on their lowest proposed path": 10, "with an estimated top": 2, "dropped, since a fragment of theirs falls apart by itself": 1}, "layers": 17}, "how_steps_are_given": "Each functional's list is the reaction energy and the barrier (electronic, in eV), and log10 of the rate constant per second at 200, 300 and 400 °C. All are for the bare face, and count from reactants that lie apart, so crowding changes them. A rate is the constant times each reactant's coverage, and a landing's is for one site at its dose's pressure. The bonds and the prefactor are rev-vdW-DF2's, and the prefactor goes with the electronic barrier at 300 °C. The lists of fastest steps rank only scissions, chosen transfers and desorption, and not additions or most other reverse steps, which may be faster.", "cycle": {"simulation": "rev-vdW-DF2's at 400 °C", "outcome": "etching; a dose converts or removes nearly all of the main solid within reach, so the amounts may depend on that assumed depth", "route": "A closed route for one unit of film, which doesn't run at any useful rate. It's pieced together from the commonest steps in any of that simulation's cycles, with a preference for taking up a co-reactant and for ordinary by-products. On balance this route takes up no H2.", "net": {"reaction": "5 Ti(CH3CH(CH3)O)4(g) + 3 SiCl4(g) → Ti5Si3(s) + 20 CH3C(CH3)O(g) + 4 H2(g) + 12 HCl(g)", "electronic energy, and free energy at 200, 300 and 400 °C with each gas at 1 bar, in eV": {"rev-vdW-DF2": [38.79, 14.13, 9.71, 5.31], "r²SCAN+rVV10": [42.03, 17.37, 12.95, 8.55], "optB88-vdW": [40.72, 16.06, 11.64, 7.24], "RPBE": [31.99, 7.33, 2.92, -1.49]}, "agreement": "The functionals agree on the sign at 300 °C, where they differ by up to 10.03 eV, or 108% of its mean size.", "by_other_methods": {"about": "Enthalpy at 298 K, partly from measurement. The gases and the solid's free atoms are in each method, in Gaussians, with rev-vdW-DF2's vibrations. The atoms condense by their elements' measured enthalpies of sublimation (CRC Handbook, 2000), and a compound forms from its elements in rev-vdW-DF2. It has no spin–orbit coupling, whose lowering of a heavy atom would put deposition further downhill. No rate or simulation uses it. Against the tabulated enthalpies of 12 reductions of gaseous halides and oxides by H₂, the mean absolute error was 0.46 eV (20% of the mean size) in ωB97M-V, 0.55 (23%) in ωB97M(2) and 0.35 (15%) in CCSD(T). So ωB97M-V missed our pass mark (0.5 eV and 15%). On the 26 reactions by which the slabs' methods were checked, the mean absolute error was 0.72 eV (21% of the mean size) in ωB97M-V, 0.85 (25%) in ωB97M(2) and 0.32 (9.4%) in CCSD(T). On the 3 that burn ligands, the mean absolute error was 1.68 eV (2.7% of the mean size) in ωB97M-V, 1.68 (2.7%) in ωB97M(2) and 0.32 (2.1%) in CCSD(T) (on the 1 that gave a value). No scored case had Rh or Ir.", "enthalpy_at_25_°C_eV": {"ωB97M-V": 32.99, "ωB97M(2)": 34.83}}}, "doses": [{"dose": "Ti(CH3CH(CH3)O)4", "sum": "5 Ti(CH3CH(CH3)O)4(g) + 15 Cl* → 5 TiCl3* + 20 CH3C(CH3)O(g) + 20 H*", "steps": [{"step": "Ti(CH3CH(CH3)O)4(g) → Ti(CH3CH(CH3)O)4*", "times": "5", "rev-vdW-DF2": [-3.74, 0.0, 3.7, 3.6, 3.6], "r²SCAN+rVV10": [-4.08, 0.0, 3.7, 3.6, 3.6], "optB88-vdW": [-3.95, 0.0, 3.7, 3.6, 3.6], "RPBE": [-0.95, 0.0, 3.3, 1.8, 0.7]}, {"step": "Ti(CH3CH(CH3)O)4* → Ti(CH3CH(CH3)O)3(CH3C(CH3)O)* + H*", "times": "5", "rev-vdW-DF2": [-0.53, 0.57, 8.6, 9.4, 9.9], "r²SCAN+rVV10": [-0.54, 0.69, 7.4, 8.3, 9.0], "optB88-vdW": [-0.51, 0.63, 8.0, 8.9, 9.5], "RPBE": [0.04, 1.09, 3.1, 4.8, 6.0], "bonds_at_the_saddle": "C–H 1.55 Å", "log10_prefactor": 14.4}, {"step": "Ti(CH3CH(CH3)O)3(CH3C(CH3)O)* → Ti(CH3CH(CH3)O)3* + CH3C(CH3)O*", "times": "5", "rev-vdW-DF2": [-1.63, 0.25, 11.4, 11.8, 12.1], "r²SCAN+rVV10": [-1.64, 0.32, 10.7, 11.2, 11.6], "optB88-vdW": [-1.49, 0.3, 10.9, 11.4, 11.8], "RPBE": [-1.7, 0.09, 13.0, 13.1, 13.1], "bonds_at_the_saddle": "Ti–O 2.27 Å", "log10_prefactor": 14.1}, {"step": "Ti(CH3CH(CH3)O)3* → Ti(CH3CH(CH3)O)2* + CH3CH(CH3)O*", "times": "5", "rev-vdW-DF2": [-0.69, 0.58, 7.4, 8.4, 9.1], "r²SCAN+rVV10": [-0.7, 0.66, 6.6, 7.7, 8.5], "optB88-vdW": [-0.58, 0.62, 6.9, 8.0, 8.8], "RPBE": [-0.55, 0.53, 7.9, 8.9, 9.5], "bonds_at_the_saddle": "Ti–O 3.73 Å", "log10_prefactor": 13.5}, {"step": "Ti(CH3CH(CH3)O)2* → Ti(CH3CH(CH3)O)(CH3C(CH3)O)* + H*", "times": "5", "rev-vdW-DF2": [-1.14, 0.33, 10.8, 11.1, 11.4], "r²SCAN+rVV10": [-1.26, 0.35, 10.5, 10.9, 11.2], "optB88-vdW": [-1.04, 0.39, 10.1, 10.5, 10.9], "RPBE": [-0.55, 0.63, 7.5, 8.4, 9.1], "bonds_at_the_saddle": "C–H 1.50 Å", "log10_prefactor": 14.0}, {"step": "Ti(CH3CH(CH3)O)(CH3C(CH3)O)* → Ti(CH3CH(CH3)O)* + CH3C(CH3)O*", "times": "5", "rev-vdW-DF2": [0.14, 0.5, 7.3, 8.2, 8.8], "r²SCAN+rVV10": [0.21, 0.54, 6.8, 7.8, 8.5], "optB88-vdW": [0.12, 0.52, 7.0, 8.0, 8.6], "RPBE": [-0.05, 0.52, 7.0, 8.0, 8.7], "bonds_at_the_saddle": "Ti–O 2.85 Å", "log10_prefactor": 12.6}, {"step": "Ti(CH3CH(CH3)O)* → Ti(CH3C(CH3)O)* + H*", "times": "10", "rev-vdW-DF2": [-1.04, 0.34, 10.6, 11.0, 11.3], "r²SCAN+rVV10": [-1.07, 0.41, 9.9, 10.4, 10.7], "optB88-vdW": [-0.94, 0.4, 10.0, 10.5, 10.8], "RPBE": [-0.48, 0.6, 7.8, 8.7, 9.3], "bonds_at_the_saddle": "C–H 1.50 Å", "log10_prefactor": 14.0}, {"step": "Ti(CH3C(CH3)O)* → Ti* + CH3C(CH3)O*", "times": "10", "rev-vdW-DF2": [0.06, 0.53, 6.7, 7.7, 8.4], "r²SCAN+rVV10": [0.1, 0.59, 6.0, 7.1, 7.9], "optB88-vdW": [0.02, 0.56, 6.3, 7.4, 8.1], "RPBE": [-0.08, 0.63, 5.6, 6.8, 7.6], "bonds_at_the_saddle": "Ti–O 3.75 Å", "log10_prefactor": 12.3}, {"step": "Ti* + CH3CH(CH3)O* → Ti(CH3CH(CH3)O)*", "times": "5", "rev-vdW-DF2": [0.49, 1.18, 0.1, 2.2, 3.7], "r²SCAN+rVV10": [0.48, 1.2, -0.2, 2.0, 3.5], "optB88-vdW": [0.47, 1.16, 0.2, 2.4, 3.9], "RPBE": [0.13, 0.94, 2.6, 4.3, 5.5], "bonds_at_the_saddle": "Ti–O 3.36 Å", "log10_prefactor": 12.6}, {"step": "CH3C(CH3)O* → CH3C(CH3)O(g)", "times": "20", "rev-vdW-DF2": [2.72, 2.72, -10.3, -5.3, -1.9], "r²SCAN+rVV10": [2.88, 2.88, -12.0, -6.7, -3.1], "optB88-vdW": [2.76, 2.76, -10.6, -5.6, -2.1], "RPBE": [1.5, 1.5, 2.8, 5.4, 7.3], "log10_prefactor": 18.6}, {"step": "Ti* + Cl* → TiCl*", "times": "5", "rev-vdW-DF2": [0.4, 0.86, 4.0, 5.6, 6.7], "r²SCAN+rVV10": [0.39, 0.9, 3.6, 5.3, 6.5], "optB88-vdW": [0.36, 0.82, 4.5, 6.0, 7.1], "RPBE": [0.2, 0.74, 5.3, 6.7, 7.6], "bonds_at_the_saddle": "Ti–Cl 2.94 Å", "log10_prefactor": 13.2}, {"step": "TiCl* + Cl* → TiCl2*", "times": "5", "rev-vdW-DF2": [0.51, 0.85, 4.0, 5.6, 6.7], "r²SCAN+rVV10": [0.51, 0.89, 3.6, 5.3, 6.4], "optB88-vdW": [0.47, 0.8, 4.6, 6.1, 7.1], "RPBE": [0.37, 0.74, 5.2, 6.6, 7.5], "bonds_at_the_saddle": "Ti–Cl 2.83 Å", "log10_prefactor": 13.1}, {"step": "TiCl2* + Cl* → TiCl3*", "times": "5", "rev-vdW-DF2": [0.57, 0.94, 3.1, 4.8, 6.0], "r²SCAN+rVV10": [0.56, 0.98, 2.7, 4.5, 5.8], "optB88-vdW": [0.53, 0.9, 3.5, 5.2, 6.4], "RPBE": [0.45, 0.88, 3.7, 5.4, 6.5], "bonds_at_the_saddle": "Ti–Cl 2.91 Å", "log10_prefactor": 13.1}]}, {"dose": "SiCl4", "sum": "5 TiCl3* + 3 SiCl4(g) → Ti5Si3(s) + 27 Cl*", "steps": [{"step": "SiCl4(g) → SiCl4*", "times": "3", "rev-vdW-DF2": [-2.35, 0.0, 4.8, 4.8, 4.7], "r²SCAN+rVV10": [-2.31, 0.0, 4.8, 4.8, 4.7], "optB88-vdW": [-2.35, 0.0, 4.8, 4.8, 4.7], "RPBE": [-0.93, 0.0, 4.8, 4.8, 4.7]}, {"step": "SiCl4* → SiCl3* + Cl*", "times": "3", "rev-vdW-DF2": [-2.46, 0.02, 12.2, 12.2, 12.3], "r²SCAN+rVV10": [-2.62, 0.03, 12.1, 12.1, 12.1], "optB88-vdW": [-2.39, 0.0, 12.3, 12.3, 12.3], "RPBE": [-2.21, 0.0, 12.3, 12.3, 12.3], "bonds_at_the_saddle": "Cl–Si 2.79 Å", "log10_prefactor": 12.4}, {"step": "SiCl3* → SiCl2* + Cl*", "times": "3", "rev-vdW-DF2": [-1.49, 0.63, 6.4, 7.5, 8.3], "r²SCAN+rVV10": [-1.47, 0.8, 4.5, 6.0, 7.0], "optB88-vdW": [-1.48, 0.59, 6.8, 7.8, 8.6], "RPBE": [-1.27, 0.67, 5.9, 7.2, 8.0], "bonds_at_the_saddle": "Si–Cl 3.09 Å", "log10_prefactor": 13.0}, {"step": "TiCl3* → TiCl2* + Cl*", "times": "5", "rev-vdW-DF2": [-0.57, 0.37, 8.7, 9.4, 9.8], "r²SCAN+rVV10": [-0.56, 0.42, 8.2, 8.9, 9.5], "optB88-vdW": [-0.53, 0.37, 8.7, 9.4, 9.8], "RPBE": [-0.45, 0.43, 8.0, 8.8, 9.4], "bonds_at_the_saddle": "Ti–Cl 2.91 Å", "log10_prefactor": 12.6}, {"step": "TiCl2* → TiCl* + Cl*", "times": "5", "rev-vdW-DF2": [-0.51, 0.35, 9.0, 9.6, 10.1], "r²SCAN+rVV10": [-0.51, 0.39, 8.6, 9.3, 9.8], "optB88-vdW": [-0.47, 0.33, 9.1, 9.7, 10.2], "RPBE": [-0.37, 0.38, 8.7, 9.4, 9.8], "bonds_at_the_saddle": "Ti–Cl 2.83 Å", "log10_prefactor": 12.7}, {"step": "SiCl2* → SiCl* + Cl*", "times": "3", "rev-vdW-DF2": [-0.86, 0.64, 6.3, 7.5, 8.3], "r²SCAN+rVV10": [-0.87, 0.63, 6.3, 7.5, 8.3], "optB88-vdW": [-0.82, 0.59, 6.7, 7.8, 8.6], "RPBE": [-0.66, 0.44, 8.3, 9.1, 9.7], "bonds_at_the_saddle": "Si–Cl 3.13 Å", "log10_prefactor": 13.1}, {"step": "SiCl* → Cl* + Si*", "times": "3", "rev-vdW-DF2": [-1.47, 0.06, 11.9, 12.0, 12.0], "r²SCAN+rVV10": [-1.6, 0.08, 11.6, 11.8, 11.9], "optB88-vdW": [-1.46, 0.03, 12.1, 12.2, 12.2], "RPBE": [-1.27, 0.06, 11.9, 12.0, 12.0], "bonds_at_the_saddle": "Si–Cl 2.59 Å", "log10_prefactor": 12.5}, {"step": "TiCl* → Ti* + Cl*", "times": "5", "rev-vdW-DF2": [-0.4, 0.46, 7.8, 8.6, 9.2], "r²SCAN+rVV10": [-0.39, 0.51, 7.3, 8.2, 8.9], "optB88-vdW": [-0.36, 0.46, 7.8, 8.6, 9.2], "RPBE": [-0.2, 0.54, 7.0, 8.0, 8.7], "bonds_at_the_saddle": "Ti–Cl 2.94 Å", "log10_prefactor": 12.7}, {"step": "Ti* → Ti(s)", "times": "5", "reaction_energy_eV": {"rev-vdW-DF2": 0.0, "r²SCAN+rVV10": -0.03, "optB88-vdW": -0.03, "RPBE": 0.03}}, {"step": "Ti(s) + Si* → TiSi(s)", "times": "5", "reaction_energy_eV": {"rev-vdW-DF2": -1.29, "r²SCAN+rVV10": -1.45, "optB88-vdW": -1.22, "RPBE": -1.39}}, {"step": "5/2 TiSi(s) → 1/2 Ti5Si3(s) + Si*", "times": "2", "reaction_energy_eV": {"rev-vdW-DF2": 0.51, "r²SCAN+rVV10": 0.6, "optB88-vdW": 0.47, "RPBE": 0.6}}]}, {"dose": "H2", "sum": "12 Cl* + 20 H* → 4 H2(g) + 12 HCl(g)", "steps": [{"step": "Cl* + H* → HCl*", "times": "12", "rev-vdW-DF2": [3.69, 3.7, -25.0, -18.0, -13.1], "r²SCAN+rVV10": [3.88, 3.89, -27.0, -19.7, -14.6], "optB88-vdW": [3.68, 3.69, -24.8, -17.9, -13.1], "RPBE": [3.33, 3.34, -21.1, -14.9, -10.5], "bonds_at_the_saddle": "Cl–H 1.31 Å", "log10_prefactor": 14.5}, {"step": "HCl* → HCl(g)", "times": "12", "rev-vdW-DF2": [0.48, 0.48, 9.7, 10.4, 10.9], "r²SCAN+rVV10": [0.53, 0.53, 9.2, 10.0, 10.6], "optB88-vdW": [0.49, 0.49, 9.6, 10.4, 10.9], "RPBE": [0.08, 0.08, 13.0, 13.1, 13.1], "log10_prefactor": 14.7}, {"step": "2 H* → H2*", "times": "4", "rev-vdW-DF2": [2.3, 2.41, -12.1, -7.6, -4.4], "r²SCAN+rVV10": [2.49, 2.59, -14.1, -9.2, -5.8], "optB88-vdW": [2.28, 2.4, -12.1, -7.5, -4.4], "RPBE": [2.16, 2.29, -10.9, -6.5, -3.5], "bonds_at_the_saddle": "H–H 0.84 Å", "log10_prefactor": 13.6}, {"step": "H2* → H2(g)", "times": "4", "rev-vdW-DF2": [0.38, 0.38, 10.9, 11.4, 11.8], "r²SCAN+rVV10": [0.42, 0.42, 10.5, 11.1, 11.5], "optB88-vdW": [0.36, 0.36, 11.2, 11.7, 12.0], "RPBE": [0.17, 0.17, 13.0, 13.1, 13.1], "log10_prefactor": 14.8}]}]}, "competing_reactions": {"fastest_steps_of_each_reactant_and_ligand": {"Ti(CH3CH(CH3)O)4*": [{"step": "Ti(CH3CH(CH3)O)4* → Ti(CH3CH(CH3)O)3* + CH3CH(CH3)O*", "rev-vdW-DF2": [-1.67, 0.38, 9.2, 9.9, 10.3], "r²SCAN+rVV10": [-1.68, 0.45, 8.5, 9.3, 9.8], "optB88-vdW": [-1.54, 0.37, 9.3, 9.9, 10.4], "RPBE": [-1.23, 0.66, 6.2, 7.4, 8.2], "bonds_at_the_saddle": "Ti–O 2.50 Å", "log10_prefactor": 13.2}, {"step": "Ti(CH3CH(CH3)O)4* → Ti(CH3CH(CH3)O)3(CH3C(CH3)O)* + H*", "values": "as above"}, {"step": "Ti(CH3CH(CH3)O)4* → Ti(CH3CH(CH2)O)(CH3CH(CH3)O)3* + H*", "rev-vdW-DF2": [-1.28, 0.82, 5.7, 6.9, 7.7], "r²SCAN+rVV10": [-1.31, 0.89, 4.8, 6.2, 7.1], "optB88-vdW": [-1.2, 0.88, 4.9, 6.2, 7.2], "RPBE": [-0.53, 1.31, 0.4, 2.5, 4.0], "bonds_at_the_saddle": "C–H 1.41 Å", "log10_prefactor": 14.0}, {"step": "Ti(CH3CH(CH3)O)4* → Ti(CH3CH(CH3)O)4(g)", "rev-vdW-DF2": [3.74, 3.74, -16.3, -9.5, -4.8], "r²SCAN+rVV10": [4.08, 4.08, -20.0, -12.6, -7.4], "optB88-vdW": [3.95, 3.95, -18.6, -11.4, -6.4], "RPBE": [0.95, 0.95, 13.0, 13.1, 13.1], "log10_prefactor": 23.3}], "SiCl4*": [{"step": "SiCl4* → SiCl3* + Cl*", "values": "as above"}, {"step": "SiCl4* → SiCl4(g)", "rev-vdW-DF2": [2.35, 2.35, -8.3, -4.1, -1.2], "r²SCAN+rVV10": [2.31, 2.31, -7.9, -3.8, -0.9], "optB88-vdW": [2.35, 2.35, -8.2, -4.1, -1.1], "RPBE": [0.93, 0.93, 6.8, 8.4, 9.4], "log10_prefactor": 16.6}], "H2*": [{"step": "H2* → 2 H*", "rev-vdW-DF2": [-2.3, 0.1, 11.6, 11.7, 11.8], "r²SCAN+rVV10": [-2.49, 0.1, 11.6, 11.8, 11.9], "optB88-vdW": [-2.28, 0.12, 11.4, 11.6, 11.7], "RPBE": [-2.16, 0.12, 11.4, 11.6, 11.7], "bonds_at_the_saddle": "H–H 0.84 Å", "log10_prefactor": 12.7}, {"step": "H2* → H2(g)", "values": "as above"}], "CH3CH(CH3)O*": [{"step": "CH3CH(CH3)O* → CH3CHCH3* + O*", "rev-vdW-DF2": [-2.36, 0.7, 7.4, 8.6, 9.4], "r²SCAN+rVV10": [-2.42, 0.84, 6.0, 7.4, 8.4], "optB88-vdW": [-2.32, 0.67, 7.8, 8.9, 9.7], "RPBE": [-1.71, 0.61, 8.3, 9.4, 10.1], "bonds_at_the_saddle": "C–O 2.06 Å", "log10_prefactor": 14.7}, {"step": "CH3CH(CH3)O* → CH3CH(CH2)O* + H*", "note": "In DFT further bonds parted beyond its top.", "rev-vdW-DF2": [-0.63, 1.0, 3.1, 4.7, 5.8], "r²SCAN+rVV10": [-0.67, 1.06, 2.5, 4.2, 5.4], "optB88-vdW": [-0.56, 1.05, 2.6, 4.3, 5.5], "RPBE": [-0.36, 1.14, 1.7, 3.5, 4.8], "bonds_at_the_saddle": "C–H 1.68 Å", "log10_prefactor": 13.5}, {"step": "CH3CH(CH3)O* → CH3C(CH3)O* + H*", "rev-vdW-DF2": [-0.48, 1.05, 2.9, 4.5, 5.7], "r²SCAN+rVV10": [-0.49, 1.13, 1.9, 3.8, 5.1], "optB88-vdW": [-0.45, 1.12, 2.1, 3.9, 5.2], "RPBE": [-0.42, 1.12, 2.1, 3.9, 5.2], "bonds_at_the_saddle": "C–H 1.74 Å", "log10_prefactor": 13.7}]}, "the_precursor_alone": {"about": "One dose and purge of the precursor on the clean face at 400 °C, in rev-vdW-DF2's simulation.", "gases_given_off_less_taken_up_per_nm2": {"CH3CHCH2(g)": 4.2, "H2(g)": 4.0, "CH3C(CH3)O(g)": 3.3, "Ti(CH3CH(CH3)O)4(g)": -2.0, "CH3CH2CH3(g)": 0.059}, "left_on_each_nm2": {"O*": 4.7, "H*": 2.1, "Ti*": 1.9, "CHCC*": 0.47}, "one_of_its_routes": "Ti(CH3CH(CH3)O)4(g) → Ti* + 2 CH3C(CH3)O(g) + 2 CH3CHCH2(g) + 2 H2(g) + 2 O*", "steps": [{"step": "Ti(CH3CH(CH3)O)4(g) → Ti(CH3CH(CH3)O)4*", "values": "as above"}, {"step": "Ti(CH3CH(CH3)O)4* → Ti(CH3CH(CH3)O)3* + CH3CH(CH3)O*", "values": "as above"}, {"step": "Ti(CH3CH(CH3)O)3* → Ti(CH3CH(CH3)O)2* + CH3CH(CH3)O*", "values": "as above"}, {"step": "Ti(CH3CH(CH3)O)2* → Ti(CH3CH(CH3)O)(CH3C(CH3)O)* + H*", "values": "as above"}, {"step": "Ti(CH3CH(CH3)O)(CH3C(CH3)O)* → Ti(CH3CH(CH3)O)* + CH3C(CH3)O*", "values": "as above"}, {"step": "Ti(CH3CH(CH3)O)* → Ti(CH3C(CH3)O)* + H*", "values": "as above"}, {"step": "Ti(CH3C(CH3)O)* → Ti* + CH3C(CH3)O*", "values": "as above"}, {"step": "CH3CH(CH3)O* → CH3CHCH3* + O*", "times": "2", "values": "as above"}, {"step": "CH3C(CH3)O* → CH3C(CH3)O(g)", "times": "2", "values": "as above"}, {"step": "CH3CHCH3* → CH3CHCH2* + H*", "times": "2", "rev-vdW-DF2": [-0.8, 0.82, 5.5, 6.8, 7.7], "r²SCAN+rVV10": [-0.83, 0.87, 5.0, 6.4, 7.3], "optB88-vdW": [-0.83, 0.86, 5.1, 6.4, 7.4], "RPBE": [-0.82, 0.89, 4.7, 6.1, 7.1], "bonds_at_the_saddle": "C–H 1.73 Å", "log10_prefactor": 14.0}, {"step": "CH3CHCH2* → CH3CHCH2(g)", "times": "2", "rev-vdW-DF2": [1.87, 1.87, -2.1, 1.3, 3.7], "r²SCAN+rVV10": [2.01, 2.01, -3.6, 0.1, 2.6], "optB88-vdW": [1.81, 1.81, -1.5, 1.8, 4.1], "RPBE": [0.86, 0.86, 8.6, 10.1, 11.2], "log10_prefactor": 17.7}, {"step": "2 H* → H2*", "times": "2", "values": "as above"}, {"step": "H2* → H2(g)", "times": "2", "values": "as above"}]}, "by_thermodynamics": {"about": "Each reactant's most favourable overall reaction by itself or with the film, whatever its rate, among the calculated solids and this network's gases, by rev-vdW-DF2's free energy at 300 °C.", "Ti(CH3CH(CH3)O)4": {"reaction": "116/5 Ti5Si3(s) + Ti(CH3CH(CH3)O)4(g) → 87/5 Ti5Si4(s) + 14 TiH2(s) + 12 TiC(s) + 4 TiO(s)", "electronic energy, and free energy at 200, 300 and 400 °C with each gas at 1 bar, in eV": {"rev-vdW-DF2": [-30.49, -29.0, -28.2, -27.38], "r²SCAN+rVV10": [-31.52, -30.03, -29.23, -28.42], "optB88-vdW": [-32.21, -30.71, -29.92, -29.1], "RPBE": [-17.06, -15.57, -14.77, -13.95]}, "agreement": "The functionals agree on the sign at 300 °C, where they differ by up to 15.15 eV, or 59% of its mean size."}, "SiCl4": {"reaction": "13/5 Ti5Si3(s) + SiCl4(g) → 11/5 Ti5Si4(s) + 2 TiCl2(s)", "electronic energy, and free energy at 200, 300 and 400 °C with each gas at 1 bar, in eV": {"rev-vdW-DF2": [-3.68, -2.5, -2.27, -2.05], "r²SCAN+rVV10": [-3.76, -2.58, -2.35, -2.12], "optB88-vdW": [-3.99, -2.81, -2.58, -2.36], "RPBE": [-1.51, -0.33, -0.11, 0.12]}, "agreement": "The functionals agree on the sign at 300 °C, where they differ by up to 2.47 eV, or 135% of its mean size."}, "H2": "none"}, "decomposition_in_the_gas": {"method": "Single points in Gaussian bases in our DFT code, on PBE0-D3(BJ) structures, for the single steps that a search with the learned potential OrbMol-v2 found likeliest. Saddles have transition-state theory's rates, and bonds that break without one a ceiling, from rejoining at every collision. The rates are for 10 Pa of the vapour in 100 Pa of N2, and are forward ones alone, so less is lost where the products rejoin. Surfaces, chains and routes of several steps aren't counted, and can be far faster. Against 5 measured rates of silanes' and aluminium alkyls' eliminations at high pressure, the rates were off by a mean factor of 18.1 in ωB97M-V, 19.8 in PBE0-D3(BJ) and 86.0 in r²SCAN-D4. As free-energy barriers, in ωB97M-V, 8 differences between them of over 0.2 eV (0.68 on average) were 29% off, and 100% had the right sign. So ωB97M-V missed our pass mark (tenfold, with differences under 50% off and 85% right in sign). No transition metal's rate was checked, nor the slowing at low pressure. These rates aren't in the simulation.", "Ti(CH3CH(CH3)O)4": {"fastest_at_400_°C": "Ti(CH3CH(CH3)O)4 → TiH(CH3CH(CH3)O)3 + CH3C(CH3)O", "log10 of the calculated channels' forward rate per second at 200, 300 and 400 °C": {"ωB97M-V": [-7.2, -3.5, -0.9], "PBE0-D3(BJ)": [-8.4, -4.5, -1.8], "r²SCAN-D4": [-7.6, -3.8, -1.2], "ωB97M(2)": [-7.8, -4.0, -1.3]}}, "SiCl4": {"fastest_at_400_°C": "SiCl4 → SiCl3 + Cl", "log10 of a ceiling on the calculated channels' forward rate per second at 200, 300 and 400 °C": {"ωB97M-V": [-33.7, -25.2, -19.3], "PBE0-D3(BJ)": [-31.8, -23.6, -18.0], "r²SCAN-D4": [-31.6, -23.5, -17.9], "ωB97M(2)": [-33.3, -24.9, -19.1], "CCSD(T)": [-32.7, -24.4, -18.6]}}, "H2": {"fastest_at_400_°C": "H2 → 2 H", "log10 of a ceiling on the calculated channels' forward rate per second at 200, 300 and 400 °C": {"ωB97M-V": [-39.8, -31.6, -25.8], "PBE0-D3(BJ)": [-38.0, -30.1, -24.5], "r²SCAN-D4": [-39.4, -31.3, -25.6], "ωB97M(2)": [-39.8, -31.6, -25.8], "CCSD(T)": [-40.2, -31.9, -26.1]}}}}, "simulated_growth": {"about": "Simulated every 25 °C. Growth is the metal's atoms a nm² in the last cycle, and counts from 0.15. It's unlimited, as in chemical vapour deposition, if it's over 30 or if a dose of the precursor by itself still deposits over a quarter as much after 200 to 1,900 s of it, on the shared steps, which lack any traps or routes that this cycle's add. That deposit may then still be changing, by tenfold or more. What one reactant deposits otherwise is named at about that share, and etching is a net loss of the metal. Such rates assume an endless supply of gas. Self-limited growth needn't be saturated, since the cycle may clear the residues that stop a reactant by itself. A window is where growth is self-limited, the metal's share of the deposit is within 9 at.% of the film's, the precursor doesn't go on depositing with its residues, and no foreign solid is named. One is named only if it's favoured at the end of every dose (in unlimited growth, of the precursor's), among the elements and the incomplete set of compounds, nearly all binary, that were calculated. The face also has to hold over one atom a nm² of each of its foreign elements, even if only in whole ligands, so a solid may be favoured within a window too. Of several, the one that gains most for each of its atoms is named, though another may be more stable. All four functionals put every checked deposition from a halide, a carbonyl or RuO4 too far uphill, by about half of its enthalpy's mean size, so a lack of growth, or etching, may be false even where they agree.", "doubt": "The precursor's carbon has no sink in the model's main runs, so any that stays shuts the face, and limits the growth by assumption. A lack of deposition by the precursor alone, or a window's upper end, is therefore no sign that it's stable. In the other limit, if its carbon can also become graphite with no barrier, which may be too easy, the precursor alone still stops up to 650 °C in rev-vdW-DF2. Other residues, or fragments that don't reach bare C, can still shut the face, so that is no sign of stability either. In rev-vdW-DF2 at 350 to 400 °C a dose converts or removes nearly all of the main solid in the one layer within reach, so with a deeper reach it might go on.", "rev-vdW-DF2": {"outcomes": {"50 to 150 °C": "no growth of Ti5Si3, with solid TiCl3 favoured", "175 to 200 °C": "no growth of Ti5Si3", "225 to 325 °C": "etching", "350 to 525 °C": "etching; a dose converts or removes nearly all of the main solid within reach, so the amounts may depend on that assumed depth", "550 to 650 °C": "etching, with solid C favoured; a dose converts or removes nearly all of the main solid within reach, so the amounts may depend on that assumed depth"}, "°C": [100, 150, 200, 250, 300, 350, 400], "Ti in a cycle": [0, -0.012, -0.1, -0.34, -0.92, -5.6, -9.4], "Si in a cycle": [0, 0, -0.061, -0.2, -0.55, -3.4, -5.6], "Ti from the precursor alone, with no sink for its carbon": [0, 0, 0, 0, 0, 0, 0], "Ti from the precursor alone, if its residues can form solids, and its carbon graphite, with no barrier": [0, 0, 0.013, 0, 0.016, 0.025, 0.014], "still_changing_in_the_last_cycle": "150 °C", "C left in broken ligands by its first dose": [6.3, 4.7, 4.3, 1.5, 1.4, 1.4, 1.4], "at_200_°C_where_the_cycles_give_no_growth": {"left_on_each_nm2": {"O*": 5.7, "H*": 3.3, "SiCl3*": 1.7, "SiCl2*": 1.2}}}, "r²SCAN+rVV10": {"outcomes": {"50 to 200 °C": "no growth of Ti5Si3, with solid TiCl3 favoured", "225 °C": "no growth of Ti5Si3", "250 to 425 °C": "etching, with solid SiO2 favoured", "450 °C": "etching, with solid SiO2 favoured; a dose converts or removes nearly all of the main solid within reach, so the amounts may depend on that assumed depth", "475 to 575 °C": "etching; a dose converts or removes nearly all of the main solid within reach, so the amounts may depend on that assumed depth", "600 to 625 °C": "etching, with solid C favoured; a dose converts or removes nearly all of the main solid within reach, so the amounts may depend on that assumed depth", "650 °C": "etching; a dose converts or removes nearly all of the main solid within reach, so the amounts may depend on that assumed depth"}, "°C": [100, 150, 200, 250, 300, 350, 400], "Ti in a cycle": [0, 0, -0.033, -0.43, -0.89], "Si in a cycle": [0, 0, -0.02, -0.13, -0.26, -0.54], "Ti from the precursor alone, with no sink for its carbon": [0, 0, 0, 0, 0, 0, 0], "Ti from the precursor alone, if its residues can form solids, and its carbon graphite, with no barrier": [0, 0, 0, 0.027, 0.0097, 0.022, 0.029], "C left in broken ligands by its first dose": [5.6, 4.7, 4.7, 1.5, 1.4, 1.4], "at_225_°C_where_the_cycles_give_no_growth": {"left_on_each_nm2": {"O*": 4.4, "H*": 3.2, "SiCl3*": 2.0, "Cl*": 1.2}}}, "optB88-vdW": {"outcomes": {"50 to 200 °C": "no growth of Ti5Si3, with solid TiCl3 favoured", "225 to 300 °C": "etching", "325 to 650 °C": "etching; a dose converts or removes nearly all of the main solid within reach, so the amounts may depend on that assumed depth"}, "°C": [100, 150, 200, 250, 300, 350, 400], "Ti in a cycle": [0, -0.011, -0.11, -0.4, -2.3, -9.4, -9.4], "Si in a cycle": [0, -0.0064, -0.065, -0.24, -1.4, -5.6, -5.6], "Ti from the precursor alone, with no sink for its carbon": [0, 0, 0, 0, 0, 0, 0], "Ti from the precursor alone, if its residues can form solids, and its carbon graphite, with no barrier": [0, 0, 0.025, 0, 0.023, 0.015, 0.023], "C left in broken ligands by its first dose": [5.5, 4.5, 3.8, 1.3, 1.4, 1.4, 1.3], "at_200_°C_where_the_cycles_give_no_growth": {"left_on_each_nm2": {"O*": 6.0, "H*": 3.0, "SiCl2*": 1.8, "SiCl3*": 1.1}}}, "RPBE": {"outcomes": {"50 to 300 °C": "no growth of Ti5Si3", "325 to 450 °C": "etching", "475 to 650 °C": "etching; a dose converts or removes nearly all of the main solid within reach, so the amounts may depend on that assumed depth"}, "°C": [100, 150, 200, 250, 300, 350, 400], "Ti in a cycle": [0, 0, -0.0092, -0.026, -0.13, -0.53, -1.2], "Si in a cycle": [0.0064, 0, 0, -0.016, -0.077, -0.32, -0.73], "Ti from the precursor alone, with no sink for its carbon": [0, 0, 0, 0, 0, 0, 0], "Ti from the precursor alone, if its residues can form solids, and its carbon graphite, with no barrier": [0, 0, 0, 0, 0, 0, 0], "still_changing_in_the_last_cycle": "200 °C", "C left in broken ligands by its first dose": [0.27, 0, 0, 0, 0, 0, 0], "at_300_°C_where_the_cycles_give_no_growth": {"left_on_each_nm2": {"Si*": 6.2, "H*": 2.1, "Cl*": 1.7, "O*": 0.57}}}, "rev-vdW-DF2, if every adsorbate crowds every other": {"50 to 250 °C": "no growth of Ti5Si3, with solid TiCl3 favoured", "275 to 300 °C": "no growth of Ti5Si3", "325 to 400 °C": "etching", "425 to 475 °C": "etching; a dose converts or removes nearly all of the main solid within reach, so the amounts may depend on that assumed depth", "500 to 600 °C": "etching", "625 to 650 °C": "etching; a dose converts or removes nearly all of the main solid within reach, so the amounts may depend on that assumed depth"}, "rev-vdW-DF2, if a metal atom can join or leave the film with one halogen, as at a kink": {"50 to 150 °C": "no growth of Ti5Si3, with solid TiCl3 favoured", "175 to 200 °C": "no growth of Ti5Si3", "225 to 325 °C": "etching", "350 to 525 °C": "etching; a dose converts or removes nearly all of the main solid within reach, so the amounts may depend on that assumed depth", "550 to 650 °C": "etching, with solid C favoured; a dose converts or removes nearly all of the main solid within reach, so the amounts may depend on that assumed depth"}}, "one_simulated_cycle": {"about": "Cycle 100 of rev-vdW-DF2's simulation at 400 °C, on each nm². Only the largest amounts are given.", "doses": [{"dose": "Ti(CH3CH(CH3)O)4", "gases_given_off_less_taken_up": {"TiCl4(g)": 0.34, "H2(g)": 0.0077}, "left_after_its_purge": {"O*": 5.4, "H*": 2.1, "Cl*": 1.9, "TiCl3*": 0.91, "CHCC*": 0.46}, "change_in_solids": {"Ti5Si3(s)": -1.0, "Ti5Si4(s)": 0.76, "TiSi(s)": 0.029}}, {"dose": "SiCl4", "gases_given_off_less_taken_up": {"SiCl2(g)": 30, "SiCl4(g)": -24, "TiCl4(g)": 9.0, "SiHCl3(g)": 0.05}, "left_after_its_purge": {"Cl*": 6.0, "O*": 5.4, "H*": 2.1, "CHCC*": 0.46}, "change_in_solids": {"Ti5Si3(s)": -0.85, "Ti5Si4(s)": -0.76, "TiSi(s)": -0.029}}, {"dose": "H2", "gases_given_off_less_taken_up": {"H2(g)": -0.031}, "left_after_its_purge": {"Cl*": 6.0, "O*": 5.4, "H*": 2.1, "CHCC*": 0.46}, "change_in_solids": {}}]}, "simulated_window_up_to_400_°C": {"rev-vdW-DF2": "none", "r²SCAN+rVV10": "none", "optB88-vdW": "none", "RPBE": "none", "agreement": "No functional has one.", "rev-vdW-DF2, if every adsorbate crowds every other": "none", "rev-vdW-DF2, if a metal atom can join or leave the film with one halogen, as at a kink": "none"}}